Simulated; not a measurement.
{"formula": "Ag2MnSiS4", "space_group": "I-42m", "property": "infrared spectrum", "method": {"name": "r²SCAN, from the harmonic vibrations at Γ and the Born charges, with those charges from Berry phases, and with the electronic permittivity in HSE06", "program": "dft", "known_error": "In our tests of r²SCAN on 200 measured infrared and Raman lines of 41 crystals, half of the frequencies were within 1.6% and nine in ten within 7%, soft ones worst, but no intensity was compared with a measurement; none of those tests was on a magnet."}, "notes": ["By symmetry, the optical modes are 2A1 + 2B1, seen in Raman spectra alone; 4B2 + 6E, seen in both Raman and infrared spectra; and A2, seen in neither.", "Only a few kinds of bond are examined in naming a mode's motion, so it may also stretch others.", "The magnetic order has less symmetry than the atoms, and the modes are averaged over its domains, so any splitting that it causes is left out.", "The lines are at their harmonic, transverse frequencies. Stability away from Γ wasn't calculated. Intensities are areas, averaged over directions and for a mole of the formula as it's written. A relative one has the largest as 100, and is null where symmetry forbids the line. Brackets give the direction of the field that is absorbed. Only the main shares of the kinetic energy are given.", "The remaining notes are on the crystal's structure and ground state.", "r²SCAN can choose the wrong magnetic order, or give one to a crystal that really has none."], "caution": "Some of these results are doubtful; see the notes after them.", "structure": {"cell": {"a": 5.419, "c": 11.663}, "sites": [["Ag", "4d", 0, 0.5, 0.25], ["Mn", "2a", 0, 0, 0], ["Si", "2b", 0, 0, 0.5], ["S", "8i", 0.2265, 0.2265, 0.3927]], "relaxed_in": "r²SCAN", "starting_structure": "a calculated one from the Alexandria database"}, "values": {"infrared_active_lines": 10, "strongest_line_cm-1": 477, "its_intensity_km_per_mol": 1296, "total_intensity_km_per_mol": 2637, "highest_polar_longitudinal_frequency_cm-1": 527, "lines": [{"frequency_cm-1": 45, "symmetry": "E (⊥ c)", "relative_intensity": 0, "raman_active": true, "kinetic_energy": "Ag 64%, Mn 20%, S 15%"}, {"frequency_cm-1": 60, "symmetry": "B1", "relative_intensity": null, "raman_active": true, "kinetic_energy": "Ag 91%"}, {"frequency_cm-1": 63, "symmetry": "E (⊥ c)", "relative_intensity": 0, "raman_active": true, "kinetic_energy": "Ag 69%"}, {"frequency_cm-1": 113, "symmetry": "B2 (∥ c)", "relative_intensity": 0, "raman_active": true, "kinetic_energy": "Mn 70%, Ag 16%"}, {"frequency_cm-1": 168, "symmetry": "B2 (∥ c)", "relative_intensity": 6, "raman_active": true, "kinetic_energy": "S 44%, Ag 34%, Si 20%", "motion": "shifts SiS₄ groups"}, {"frequency_cm-1": 175, "symmetry": "E (⊥ c)", "relative_intensity": 20, "raman_active": true, "kinetic_energy": "S 60%, Mn 21%", "motion": "stretches Ag–S"}, {"frequency_cm-1": 233, "symmetry": "A2", "relative_intensity": null, "raman_active": false, "kinetic_energy": "S 100%", "motion": "turns SiS₄ groups"}, {"frequency_cm-1": 252, "symmetry": "E (⊥ c)", "relative_intensity": 0, "raman_active": true, "kinetic_energy": "S 68%, Si 16%", "motion": "bends SiS₄ groups"}, {"frequency_cm-1": 267, "symmetry": "E (⊥ c)", "relative_intensity": 27, "raman_active": true, "kinetic_energy": "S 76%, Mn 21%", "motion": "stretches Mn–S"}, {"frequency_cm-1": 279, "symmetry": "A1", "relative_intensity": null, "raman_active": true, "kinetic_energy": "S 100%", "motion": "bends SiS₄ groups"}, {"frequency_cm-1": 283, "symmetry": "B1", "relative_intensity": null, "raman_active": true, "kinetic_energy": "S 91%", "motion": "bends SiS₄ groups"}, {"frequency_cm-1": 308, "symmetry": "B2 (∥ c)", "relative_intensity": 5, "raman_active": true, "kinetic_energy": "S 81%, Mn 15%", "motion": "bends SiS₄ groups"}, {"frequency_cm-1": 384, "symmetry": "A1", "relative_intensity": null, "raman_active": true, "kinetic_energy": "S 100%", "motion": "stretches Si–S symmetrically"}, {"frequency_cm-1": 477, "symmetry": "E (⊥ c)", "relative_intensity": 100, "raman_active": true, "kinetic_energy": "Si 63%, S 37%", "motion": "stretches Si–S antisymmetrically"}, {"frequency_cm-1": 496, "symmetry": "B2 (∥ c)", "relative_intensity": 46, "raman_active": true, "kinetic_energy": "Si 65%, S 35%", "motion": "stretches Si–S antisymmetrically"}]}, "ground_state": {"method": "r²SCAN", "program": "dft", "energy_above_hull_meV_per_atom": 10, "magnetic_order": "antiferromagnetic"}, "notes_on_the_results": {"notes": ["Those differ slightly, which adds to the error of any difference between the runs, and can by itself fail a check.", "The field's k-mesh was a little too coarse. So HSE06's response is corrected by half of the change that PBEsol+U shows from that mesh to a converged one, since HSE06's electronic permittivity changed by about that share in our tests. Uncorrected, the mean electronic permittivity is 5.30. In our tests HSE06's electronic permittivity was 5% below the measured one in MnO, and 7 to 25% below PBEsol+U's in four oxides.", "The Born charges, as means over directions and each element's atoms, are 1.00 for Ag, 2.09 for Mn, 3.07 for Si and −1.79 for S. A line's dipole needn't follow from the mean Born charges, since their principal values run from 1.45 to 2.42 for Mn and from −2.77 to −1.14 for S.", "The remaining notes are on the crystal's structure and ground state.", "Without a U, the gap in r²SCAN of a compound with moments on an open d shell can be several times too narrow."]}, "run_times": {"this_property": ["r²SCAN finite-difference Γ-point phonons with their ground state (16 atoms, 64 k-points, spin-polarised): 7.6 min on 16 vCPUs (Intel Xeon).", "r²SCAN single point with Berry-phase polarisation, 25 runs (16 atoms, 6×6×6 k-mesh, spin-polarised): 29 s to 2.4 min each on 16 vCPUs, summing to 32 min.", "HSE06 single point (16 atoms, 25 k-points, spin-polarised): 35 s on 16 vCPUs (AMD EPYC).", "HSE06 DFPT permittivity and Born charges with their ground state (16 atoms, 25 k-points, spin-polarised): 51 min on 32 vCPUs (Intel Xeon).", "PBEsol+U single point (16 atoms, 30 k-points, spin-polarised): 21 s on 4 vCPUs (Intel Xeon).", "PBEsol+U single point (16 atoms, 120 k-points, spin-polarised): 20 s on 16 vCPUs (Intel Xeon).", "PBEsol+U single point with band energies, 2 runs (16 atoms, 120 k-points, spin-polarised): 27 s (bands at 12 k-points) and 1.8 min (bands at 66 k-points) on 16 vCPUs (Intel Xeon).", "PBEsol+U DFPT permittivity and Born charges with their ground state (16 atoms, 25 k-points, spin-polarised): 2.6 min on 16 vCPUs (Intel Xeon).", "PBEsol+U DFPT permittivity and Born charges with their ground state (16 atoms, 72 k-points, further k-points of its own for the field's response, spin-polarised): 2.0 min on 16 vCPUs (Intel Xeon).", "Together these used 40 vCPU-hours."]}}